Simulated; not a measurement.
{"material": "BaZr₀.₂₅Ti₀.₇₅O₃/KTaO₃ on KTaO₃(001)", "family": "junctions of perovskite oxides", "design": {"substrate": "KTaO3", "face": "001", "first": "BaZr0.25Ti0.75O3", "second": "KTaO3"}, "junction": "BaZr₀.₂₅Ti₀.₇₅O₃/KTaO₃ on KTaO₃(001)", "structure": "perovskite", "substrate": "KTaO₃", "face": "(001)", "method": {"program": "dft", "version": "0.2.0 for most permittivities and relaxations of superlattices", "settings": "PAW at 520 eV. Each layer is relaxed in r²SCAN as a strained bulk crystal. Its band edges are those of a dielectric-dependent hybrid, which is PBE0 with its share of exact exchange set once to the inverse of the layer's electronic permittivity in r²SCAN. r²SCAN adds the shifts from a finer k-mesh and from spin–orbit coupling. The potentials at the atoms of an r²SCAN superlattice line up the two layers, whose middles are held while the interfaces relax, and the barriers are the mean of its two interfaces'."}, "check_against_measurements": {"summary": "The barrier for holes was compared with five measured junctions (Schafranek et al., 2011; Treske et al., 2015; Baniecki et al., 2017; Kim et al., 2019; Hoffmann et al., 2026), which are too few for a verdict. Two of the five are photoemission values that their authors think 0.3 and 0.4 eV too small, and two more junctions were left out since laboratories disagree. Its mean error was 0.58 eV in a value, more than the measured values' mean size of 0.34 eV, and 0.43 eV in a change between two junctions, which beats predicting no change (0.73 eV) only through one of the five. Two barriers calculated as 1.1 eV were measured as 0.16 and 0.30 eV, and one calculated as −0.54 eV as 0.15 eV. HSE06, which hadn't been chosen beforehand, did better on the same five, with 0.37 eV in a value and 0.16 eV in a change. The barrier for electrons did worse than predicting no change, with a mean error of 1.2 eV on six junctions, whose values were derived from valence offsets and gaps, or from tunnelling fits that their authors call underestimates (Kim et al., 2017 and 2019; Cho et al., 2021). Alloys and the gaps are unchecked.", "properties": {"barrier for holes": {"bar": "missed, with too few cases, an error in a change of 0.43 eV, against a bar of 0.35 and 0.73 for predicting no change, and an error in a value of 0.58 eV, against a bar of 0.17", "least_change_taken_as_resolved": "0.75 eV"}}, "failed": {"barrier for electrons": "an error in a change of 0.83 eV, against a bar of 0.13 and 0.27 for predicting no change"}}, "warnings": "An alloy is one small ordered cell, the interfaces are undoped, and the atoms don't vibrate. Whether a layer could be grown, or would relax its strain, separate or take another structure, is untested. Each bulk layer keeps a centre of inversion, so a ferroelectric is calculated unpolarised. The superlattice's free planes can polarise. In five junctions with a titanate, barring their moves in the plane changed the r²SCAN line-up by up to 0.05 eV. Relaxed in the DFT code's r²SCAN, eleven alloys' lattice constants lay from 0.1% below to 0.8% above the interpolated ones, so an alloy's strains can be out by that much. Two B cations in equal amounts are in rock-salt order, whose gap may be far from a random alloy's. The layers share an AO plane at one interface and a BO₂ plane at the other, and the barriers are the mean of the two. Those planes leave no charge even where the cations' valences differ, so any electron gas is left out.", "definitions": "The barrier for electrons is the second layer's conduction edge less the first's, and that for holes is the first's valence edge less the second's. Of the four methods, the last is the result, and the only one that the check against measurements speaks of. The substrate only sets the lattice in the plane. Strain is positive under tension, against a lattice that in an alloy is interpolated linearly between calculated ones.", "barriers_from_the_first_layer_into_the_second_eV": {"r²SCAN": {"electrons": 0.295, "holes": 0.058}, "HSE06": {"electrons": 0.199, "holes": 0.036}, "dielectric-dependent hybrid": {"electrons": 0.296, "holes": 0.165}, "that hybrid with spin–orbit coupling": {"electrons": 0.15, "holes": 0.166}}, "calculated_alignment": "straddling (type I)", "layers": [{"material": "BaZr₀.₂₅Ti₀.₇₅O₃", "is_an_ordered_model_of_an_alloy": true, "strains_along_the_cell_vectors_in_the_plane_percent": [-1.4, -1.4], "principal_strains_in_the_plane_percent": [-1.4, -1.4], "strain_along_the_growth_percent": 1.02, "mean_bonds_A": {"Zr–O": 2.081, "Ti–O": 1.988}, "mean_B_O_B_angles_degrees": {"in the plane": 180.0, "across the plane": 180.0}, "electronic_permittivity_r2scan": 5.53, "share_of_exact_exchange": 0.181, "orbitals_of_the_edges_r2scan": {"valence": {"O 2p": 1.0}, "conduction": {"Ti 3d": 0.996}}, "gap_eV": {"r²SCAN": 2.273, "HSE06": 3.344, "dielectric-dependent hybrid": 3.461, "that hybrid with spin–orbit coupling": 3.459}, "structure_before_relaxing_A": {"symbols": ["O", "O", "O", "O", "O", "O", "O", "O", "O", "O", "O", "O", "Zr", "Ti", "Ti", "Ti", "Ba", "Ba", "Ba", "Ba"], "cell": [[5.643, 0.0, 0.0], [0.0, 5.643, 0.0], [0.0, 0.0, 8.162655]], "positions": [[1.269675, 1.551825, -0.204055], [4.091175, 1.269675, 0.204055], [1.551825, 4.373325, -0.204055], [4.373325, 4.091175, 0.204055], [0.282166, 0.0, 2.040664], [2.539334, 2.8215, 2.040664], [1.269675, 1.551825, 4.285382], [4.091175, 1.269675, 3.877272], [1.551825, 4.373325, 4.285382], [4.373325, 4.091175, 3.877272], [-0.282166, 0.0, 6.121991], [3.103666, 2.8215, 6.121991], [0.0, 0.0, 0.0], [2.8215, 2.8215, 0.0], [0.0, 0.0, 4.081327], [2.8215, 2.8215, 4.081327], [2.8215, 0.0, 2.040664], [0.0, 2.8215, 2.040664], [2.8215, 0.0, 6.121991], [0.0, 2.8215, 6.121991]]}, "structure_after_relaxing_A": {"symbols": ["O", "O", "O", "O", "O", "O", "O", "O", "O", "O", "O", "O", "Zr", "Ti", "Ti", "Ti", "Ba", "Ba", "Ba", "Ba"], "cell": [[5.643, 0.0, 0.0], [0.0, 5.643, 0.0], [-0.000105, 0.000109, 8.17622]], "positions": [[1.45785, 1.45845, 8.176233], [4.184653, 1.457948, -1.1e-05], [1.458242, 4.185161, 8.176231], [4.185046, 4.184659, -1.2e-05], [-6.2e-05, 5.5e-05, 2.11835], [2.821442, 2.821578, 2.079587], [1.410576, 1.410591, 4.088108], [4.232417, 1.410692, 4.088116], [1.410479, 4.232416, 4.088104], [4.232319, 4.232517, 4.088113], [5.642958, 5.4e-05, 6.05787], [2.821453, 2.821531, 6.096634], [-0.0, -0.0, 0.0], [2.8215, 2.8215, 0.0], [-5.2e-05, 5.4e-05, 4.08811], [2.821448, 2.821554, 4.08811], [2.821457, 6.2e-05, 2.090042], [-5.4e-05, 2.821552, 2.090029], [2.821438, 4.6e-05, 6.086178], [-5e-05, 2.821556, 6.086191]]}}, {"material": "KTaO₃", "is_an_ordered_model_of_an_alloy": false, "strains_along_the_cell_vectors_in_the_plane_percent": [0.0, 0.0], "principal_strains_in_the_plane_percent": [0.0, 0.0], "strain_along_the_growth_percent": -0.0, "mean_bonds_A": {"Ta–O": 1.995}, "mean_B_O_B_angles_degrees": {"in the plane": 180.0, "across the plane": 180.0}, "electronic_permittivity_r2scan": 4.91, "share_of_exact_exchange": 0.204, "orbitals_of_the_edges_r2scan": {"valence": {"O 2p": 1.0}, "conduction": {"Ta 5d": 1.0}}, "gap_eV": {"r²SCAN": 2.626, "HSE06": 3.579, "dielectric-dependent hybrid": 3.922, "that hybrid with spin–orbit coupling": 3.775}, "structure_before_relaxing_A": {"symbols": ["O", "O", "O", "O", "O", "O", "O", "O", "O", "O", "O", "O", "Ta", "Ta", "Ta", "Ta", "K", "K", "K", "K"], "cell": [[5.643, 0.0, 0.0], [0.0, 5.643, 0.0], [0.0, 0.0, 7.98]], "positions": [[1.269675, 1.551825, -0.19951], [4.091175, 1.269675, 0.19951], [1.551825, 4.373325, -0.19951], [4.373325, 4.091175, 0.19951], [0.282136, 0.0, 1.995], [2.539364, 2.8215, 1.995], [1.269675, 1.551825, 4.18951], [4.091175, 1.269675, 3.79049], [1.551825, 4.373325, 4.18951], [4.373325, 4.091175, 3.79049], [-0.282136, 0.0, 5.985], [3.103636, 2.8215, 5.985], [0.0, 0.0, 0.0], [2.8215, 2.8215, 0.0], [0.0, 0.0, 3.99], [2.8215, 2.8215, 3.99], [2.8215, 0.0, 1.995], [0.0, 2.8215, 1.995], [2.8215, 0.0, 5.985], [0.0, 2.8215, 5.985]]}, "structure_after_relaxing_A": {"symbols": ["O", "O", "O", "O", "O", "O", "O", "O", "O", "O", "O", "O", "Ta", "Ta", "Ta", "Ta", "K", "K", "K", "K"], "cell": [[5.643, 0.0, 0.0], [0.0, 5.643, 0.0], [0.0, 0.0, 7.979833]], "positions": [[1.410542, 1.410984, 7.979311], [4.232042, 1.410516, 0.000522], [1.410958, 4.232484, 7.979311], [4.232458, 4.232016, 0.000522], [0.000791, -5.2e-05, 1.994958], [2.820709, 2.821448, 1.994958], [1.410542, 1.410984, 3.990439], [4.232042, 1.410516, 3.989395], [1.410958, 4.232484, 3.990439], [4.232458, 4.232016, 3.989395], [5.642209, 5.2e-05, 5.984875], [2.822291, 2.821552, 5.984875], [0.0, -0.0, 0.0], [2.8215, 2.8215, 0.0], [0.0, -0.0, 3.989917], [2.8215, 2.8215, 3.989917], [2.821659, -0.000217, 1.994958], [-0.000159, 2.821283, 1.994958], [2.821341, 0.000217, 5.984875], [0.000159, 2.821717, 5.984875]]}}], "superlattice": {"thicknesses_A": {"BaZr₀.₂₅Ti₀.₇₅O₃": 22.5, "KTaO₃": 25.9}, "atoms_held": [1, 3, 6, 8, 11, 14, 17, 20, 23, 26, 29, 31, 34, 36, 39, 42, 45, 48, 51, 53, 56, 59, 63, 66, 70, 73, 76, 79, 82, 85, 89, 92, 95, 98, 102, 105, 108, 111, 115, 118], "structure_before_relaxing_A": {"symbols": ["O", "O", "O", "O", "O", "O", "O", "O", "O", "O", "O", "O", "O", "O", "O", "O", "O", "O", "O", "O", "O", "O", "O", "O", "O", "O", "O", "O", "O", "O", "O", "O", "O", "Zr", "Zr", "Zr", "Ti", "Ti", "Ti", "Ti", "Ti", "Ti", "Ti", "Ti", "Ba", "Ba", "Ba", "Ba", "Ba", "Ba", "Ba", "Ba", "Ba", "Ba", "Ba", "O", "O", "O", "O", "O", "O", "O", "O", "O", "O", "O", "O", "O", "O", "O", "O", "O", "O", "O", "O", "O", "O", "O", "O", "O", "O", "O", "O", "O", "O", "O", "O", "O", "O", "O", "O", "O", "O", "O", "Ta", "Ta", "Ta", "Ta", "Ta", "Ta", "Ta", "Ta", "Ta", "Ta", "Ta", "Ta", "Ta", "K", "K", "K", "K", "K", "K", "K", "K", "K", "K", "K", "K", "K"], "cell": [[5.643, 0.0, 0.0], [0.0, 5.643, 0.0], [-0.000289, 0.0003, 48.419062]], "positions": [[1.457955, 1.458341, 1.3e-05], [1.45785, 1.45845, 8.176233], [1.457745, 1.458559, 16.352453], [4.184548, 1.458057, 8.176209], [4.184443, 1.458166, 16.352429], [1.458347, 4.185052, 1.1e-05], [1.458242, 4.185161, 8.176231], [1.458137, 4.18527, 16.352451], [4.184941, 4.184768, 8.176208], [4.184836, 4.184877, 16.352428], [5.642938, 5.5e-05, 2.11835], [5.642833, 0.000164, 10.29457], [5.642728, 0.000273, 18.47079], [2.821442, 2.821578, 2.079587], [2.821337, 2.821687, 10.255807], [2.821232, 2.821796, 18.432027], [1.410576, 1.410591, 4.088108], [1.410471, 1.4107, 12.264328], [1.410366, 1.410809, 20.440548], [4.232417, 1.410692, 4.088116], [4.232312, 1.410801, 12.264336], [4.232207, 1.41091, 20.440556], [1.410479, 4.232416, 4.088104], [1.410374, 4.232525, 12.264324], [1.410269, 4.232634, 20.440544], [4.232319, 4.232517, 4.088113], [4.232214, 4.232626, 12.264333], [4.232109, 4.232735, 20.440553], [5.642958, 5.4e-05, 6.05787], [5.642853, 0.000163, 14.23409], [2.821453, 2.821531, 6.096634], [2.821348, 2.82164, 14.272854], [2.821243, 2.821749, 22.449074], [-0.0, 0.0, -0.0], [5.642895, 0.000109, 8.17622], [5.64279, 0.000218, 16.35244], [2.821395, 2.821609, 8.17622], [2.82129, 2.821718, 16.35244], [5.642948, 5.4e-05, 4.08811], [5.642843, 0.000163, 12.26433], [5.642738, 0.000272, 20.44055], [2.821448, 2.821554, 4.08811], [2.821343, 2.821663, 12.26433], [2.821238, 2.821772, 20.44055], [2.821457, 6.2e-05, 2.090042], [2.821352, 0.000171, 10.266262], [2.821247, 0.00028, 18.442482], [5.642946, 2.821552, 2.090029], [5.642841, 2.821661, 10.266249], [5.642736, 2.82177, 18.442469], [2.821438, 4.6e-05, 6.086178], [2.821333, 0.000155, 14.262398], [5.64295, 2.821556, 6.086191], [5.642845, 2.821665, 14.262411], [5.64274, 2.821774, 22.438631], [1.410253, 1.411284, 24.479041], [1.410253, 1.411284, 32.458874], [1.410253, 1.411284, 40.438707], [4.231753, 1.410816, 24.480085], [4.231753, 1.410816, 32.459918], [4.231753, 1.410816, 40.439751], [4.232042, 1.410516, 0.000522], [1.410669, 4.232784, 24.479041], [1.410669, 4.232784, 32.458874], [1.410669, 4.232784, 40.438707], [4.232169, 4.232316, 24.480085], [4.232169, 4.232316, 32.459918], [4.232169, 4.232316, 40.439751], [4.232458, 4.232016, 0.000522], [0.000502, 0.000248, 26.474521], [0.000502, 0.000248, 34.454354], [0.000502, 5.643248, 42.434187], [2.82042, 2.821748, 26.474521], [2.82042, 2.821748, 34.454354], [2.82042, 2.821748, 42.434187], [1.410253, 1.411284, 28.470002], [1.410253, 1.411284, 36.449835], [1.410253, 1.411284, 44.429668], [4.231753, 1.410816, 28.468958], [4.231753, 1.410816, 36.448791], [4.231753, 1.410816, 44.428624], [1.410669, 4.232784, 28.470002], [1.410669, 4.232784, 36.449835], [1.410669, 4.232784, 44.429668], [4.232169, 4.232316, 28.468958], [4.232169, 4.232316, 36.448791], [4.232169, 4.232316, 44.428624], [5.64192, 0.000352, 22.484605], [5.64192, 0.000352, 30.464438], [5.64192, 0.000352, 38.444271], [5.64192, 0.000352, 46.424104], [2.822002, 2.821852, 30.464438], [2.822002, 2.821852, 38.444271], [2.822002, 2.821852, 46.424104], [5.642711, 0.0003, 24.479563], [5.642711, 0.0003, 32.459396], [5.642711, 0.0003, 40.439229], [2.821211, 2.8218, 24.479563], [2.821211, 2.8218, 32.459396], [2.821211, 2.8218, 40.439229], [2.8215, 2.8215, -0.0], [5.642711, 0.0003, 28.46948], [5.642711, 0.0003, 36.449313], [5.642711, 0.0003, 44.429146], [2.821211, 2.8218, 28.46948], [2.821211, 2.8218, 36.449313], [2.821211, 2.8218, 44.429146], [2.82137, 5.643083, 26.474521], [2.82137, 5.643083, 34.454354], [2.82137, 5.643083, 42.434187], [5.642552, 2.821583, 26.474521], [5.642552, 2.821583, 34.454354], [5.642552, 2.821583, 42.434187], [2.821052, 0.000517, 22.484605], [2.821052, 0.000517, 30.464438], [2.821052, 0.000517, 38.444271], [2.821052, 0.000517, 46.424104], [-0.00013, 2.822017, 30.464438], [-0.00013, 2.822017, 38.444271], [-0.00013, 2.822017, 46.424104]]}, "structure_after_relaxing_A": {"symbols": ["O", "O", "O", "O", "O", "O", "O", "O", "O", "O", "O", "O", "O", "O", "O", "O", "O", "O", "O", "O", "O", "O", "O", "O", "O", "O", "O", "O", "O", "O", "O", "O", "O", "Zr", "Zr", "Zr", "Ti", "Ti", "Ti", "Ti", "Ti", "Ti", "Ti", "Ti", "Ba", "Ba", "Ba", "Ba", "Ba", "Ba", "Ba", "Ba", "Ba", "Ba", "Ba", "O", "O", "O", "O", "O", "O", "O", "O", "O", "O", "O", "O", "O", "O", "O", "O", "O", "O", "O", "O", "O", "O", "O", "O", "O", "O", "O", "O", "O", "O", "O", "O", "O", "O", "O", "O", "O", "O", "O", "Ta", "Ta", "Ta", "Ta", "Ta", "Ta", "Ta", "Ta", "Ta", "Ta", "Ta", "Ta", "Ta", "K", "K", "K", "K", "K", "K", "K", "K", "K", "K", "K", "K", "K"], "cell": [[5.643, 0.0, 0.0], [0.0, 5.643, 0.0], [-0.000289, 0.0003, 48.419062]], "positions": [[1.44426, 1.447479, 0.107003], [1.45785, 1.45845, 8.176233], [1.46244, 1.459816, 16.345495], [4.184548, 1.458057, 8.176209], [4.184304, 1.461162, 16.346832], [1.444652, 4.195915, 0.107001], [1.458242, 4.185161, 8.176231], [1.462832, 4.184013, 16.345493], [4.184941, 4.184768, 8.176208], [4.184697, 4.181881, 16.346831], [5.662693, 5.5e-05, 2.16271], [5.642833, 0.000164, 10.29457], [5.624941, 0.000273, 18.470698], [2.831093, 2.821578, 2.105935], [2.821337, 2.821687, 10.255807], [2.805204, 2.821796, 18.449345], [1.461326, 1.432942, 4.12253], [1.410471, 1.4107, 12.264328], [1.341119, 1.395776, 20.436449], [4.274675, 1.396353, 4.12136], [4.232312, 1.410801, 12.264336], [4.185286, 1.445449, 20.43538], [1.461229, 4.210065, 4.122526], [1.410374, 4.232525, 12.264324], [1.341022, 4.247667, 20.436445], [4.274577, 4.246856, 4.121357], [4.232214, 4.232626, 12.264333], [4.185188, 4.198196, 20.435378], [5.664366, 5.4e-05, 6.078681], [5.642853, 0.000163, 14.23409], [2.83368, 2.821531, 6.124866], [2.821348, 2.82164, 14.272854], [2.806822, 2.821749, 22.508743], [-0.003287, -0.0, -0.019026], [5.642895, 0.000109, 8.17622], [5.645785, 0.000218, 16.369661], [2.821395, 2.821609, 8.17622], [2.82406, 2.821718, 16.299744], [5.542702, 5.4e-05, 4.095342], [5.642843, 0.000163, 12.26433], [5.762514, 0.000272, 20.468067], [2.726786, 2.821554, 4.132894], [2.821343, 2.821663, 12.26433], [2.938034, 2.821772, 20.376122], [2.801303, 6.2e-05, 2.140417], [2.821352, 0.000171, 10.266262], [2.844332, 0.00028, 18.46918], [5.625052, 2.821552, 2.140965], [5.642841, 2.821661, 10.266249], [5.667303, 2.82177, 18.434622], [2.805424, 4.6e-05, 6.112575], [2.821333, 0.000155, 14.262398], [5.624642, 2.821556, 6.112429], [5.642845, 2.821665, 14.262411], [5.653525, 2.821774, 22.375465], [1.398008, 1.417992, 24.471843], [1.410253, 1.411284, 32.458874], [1.411597, 1.412713, 40.430501], [4.243598, 1.421652, 24.471265], [4.231753, 1.410816, 32.459918], [4.230401, 1.412085, 40.431213], [4.194499, 1.445293, 0.108829], [1.398424, 4.226076, 24.471843], [1.410669, 4.232784, 32.458874], [1.412013, 4.231355, 40.430501], [4.244014, 4.22148, 24.471265], [4.232169, 4.232316, 32.459918], [4.230817, 4.231047, 40.431213], [4.194915, 4.197239, 0.108829], [-0.003007, 0.000248, 26.472934], [0.000502, 0.000248, 34.454354], [0.000401, 5.643248, 42.408421], [2.819047, 2.821748, 26.47951], [2.82042, 2.821748, 34.454354], [2.820979, 2.821748, 42.42485], [1.407597, 1.409915, 28.47152], [1.410253, 1.411284, 36.449835], [1.414753, 1.415282, 44.407219], [4.23082, 1.409634, 28.471368], [4.231753, 1.410816, 36.448791], [4.228267, 1.414802, 44.40676], [1.408013, 4.234153, 28.47152], [1.410669, 4.232784, 36.449835], [1.415169, 4.228786, 44.407219], [4.231236, 4.233498, 28.471368], [4.232169, 4.232316, 36.448791], [4.228683, 4.22833, 44.40676], [5.627235, 0.000352, 22.492691], [5.641261, 0.000352, 30.466937], [5.64192, 0.000352, 38.444271], [5.643066, 0.000352, 46.349822], [2.820549, 2.821852, 30.468361], [2.822002, 2.821852, 38.444271], [2.821964, 2.821852, 46.432716], [5.643379, 0.0003, 24.476658], [5.642711, 0.0003, 32.459396], [5.641682, 0.0003, 40.429733], [2.822722, 2.8218, 24.446398], [2.821211, 2.8218, 32.459396], [2.82029, 2.8218, 40.421584], [2.818504, 2.8215, -0.021282], [5.640539, 0.0003, 28.473174], [5.642711, 0.0003, 36.449313], [5.638416, 0.0003, 44.40767], [2.819202, 2.8218, 28.459029], [2.821211, 2.8218, 36.449313], [2.817147, 2.8218, 44.392487], [2.818469, 5.643083, 26.475985], [2.82137, 5.643083, 34.454354], [2.819843, 5.643083, 42.414148], [5.640613, 2.821583, 26.491947], [5.642552, 2.821583, 34.454354], [5.641423, 2.821583, 42.414145], [2.840716, 0.000517, 22.386319], [2.820234, 0.000517, 30.463953], [2.821052, 0.000517, 38.444271], [2.818883, 0.000517, 46.399899], [-0.001203, 2.822017, 30.464494], [-0.00013, 2.822017, 38.444271], [-0.002473, 2.822017, 46.39992]]}}, "run_times": ["r²SCAN relaxation of a strained layer in the DFT code, 4 runs (20 atoms): 20 to 56 s each on 16 vCPUs (AMD EPYC, Intel Xeon).", "r²SCAN bands and permittivity of a strained layer in the DFT code (20 atoms): 441 s on 16 vCPUs (AMD EPYC).", "r²SCAN, HSE06, dielectric-dependent hybrid and spin–orbit levels of a strained layer in the DFT code, 2 runs (20 atoms): 105 to 149 s each on 16 vCPUs (AMD EPYC).", "r²SCAN bands and permittivity of a strained layer in the DFT code (20 atoms): 50 s on 16 vCPUs (AMD EPYC).", "r²SCAN relaxation of the superlattice (120 atoms): 357 s on 16 vCPUs (Intel Xeon)."]}